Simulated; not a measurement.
{"formula": "Mg6Ir2Pd", "space_group": "P-3m1", "property": "vacancy", "of": {"defect": "Mg vacancy", "site": ["Mg", "2d", "1/3", "2/3", 0.4328], "ends_as": "Pd on Mg's site, 4.5 Å from a vacancy of Pd", "charge": 0}, "method": {"name": "r²SCAN supercell, relaxed in a fixed cell", "program": "dft", "known_error": "In 25 pure metals the vacancy's energy was 0.3 eV from the measured one on average and up to 1.1 eV off; no alloy or metallic compound was checked, and of magnetic compounds only two oxides, whose O vacancies were 0.3 and 0.9 eV too high."}, "notes": ["It is in a supercell of 63 atoms that repeats every 9.6 Å.", "In the compound the chemical potential of Mg is at most its element's, and wherever it is lower, the vacancy costs less by as much.", "An element's sites are numbered in the order in which the structure lists them.", "The values leave out spin–orbit coupling."], "values": {"formation_energy_with_its_atom_put_in_its_element_eV": 0.55, "the_same_with_no_atom_moved_eV": 1.97, "element_as": "hcp Mg (space group P6_3/mmc)", "change_of_net_moment_muB": 0.0}, "structure": {"cell": {"a": 4.518, "c": 8.427}, "sites": [["Mg", "2c", 0, 0, 0.3], ["Mg", "2d", "1/3", "2/3", 0.0928], ["Mg", "2d", "1/3", "2/3", 0.4328], ["Ir", "2d", "1/3", "2/3", 0.7561], ["Pd", "1a", 0, 0, 0]], "relaxed_in": "r²SCAN", "starting_structure": "a calculated one from the Alexandria database"}, "ground_state": {"method": "r²SCAN", "program": "dft", "energy_above_hull_meV_per_atom": 24, "magnetic_order": "none"}, "notes_on_the_results": {"notes": ["Of the sites that DFT relaxed, the cheapest is Mg3.", "Relaxing moves the nearest atoms: 4 Ir by 0.13 Å outwards on average; 7 Mg by between 0.35 Å inwards and 0.03 Å outwards. One Pd atom moves into the empty site and leaves its own, so the defect is an antisite, 4.5 Å from a vacancy of Pd. The distances that shorten by 0.4 Å or more, to under 3.6 Å, are 2 Mg–Pd from 5.44 to 2.63 Å, 2 Mg–Pd from 5.18 to 2.71 Å, 1 Mg–Pd from 7.07 to 2.68 Å, 1 Ir–Pd from 6.88 to 2.99 Å, 1 Mg–Mg from 3.45 to 3.04 Å, 1 Ir–Pd from 5.61 to 3.20 Å and 6 more, which may include new bonds.", "A learned potential (PET-OMat) gave DFT its first guesses. It also pushed the atoms around this vacancy to look for other minima, and the lowest that it reached in that way led DFT to a higher form. The potential also relaxed nearby atoms of other elements into the empty site. Only its lowest result was a further starting structure for DFT, with one Pd moved in from 4.5 Å away. That led to the lowest form. A form with the site still empty could persist behind a barrier, which wasn't calculated. Such a starting structure might lower another site too. Such a search can miss a still lower form. Also relaxed: Mg3 from its first guess, 0.22 eV higher (its largest move is Mg's 0.65 Å and its shortest new contact is Mg–Mg at 3.03 Å); Mg3 from a pushed guess, 0.45 eV higher (its largest move is Ir's 2.35 Å and its shortest new contact is Ir–Mg at 2.74 Å); Mg1, 0.53 eV higher (its largest move is Pd's 0.99 Å and its shortest new contact is Ir–Pd at 2.84 Å); Mg2 from a pushed guess, 0.93 eV higher. Part of that comparison is only on the relaxation's coarser k-points."]}, "run_times": {"this_property": ["The learned potential PET-OMat, relaxations of a supercell with a vacancy (62 atoms, 3 defect positions): 95 s on 16 vCPUs (Intel Xeon).", "r²SCAN relaxation in a fixed cell, 8 runs (62 atoms, 3×3×3 k-mesh): from 67 s (4 steps) to 4.6 min (8 steps) on 16 vCPUs, summing to 19 min.", "r²SCAN single point, 21 runs: from 45 s (62 atoms, 3×3×3 k-mesh) to 4.9 min (62 atoms, 3×3×3 k-mesh, spin-polarised) on 16 vCPUs, summing to 56 min.", "r²SCAN single point (9 atoms, 189 k-points): 42 s on 4 vCPUs (Intel Xeon).", "r²SCAN relaxation in a fixed cell, 2 runs (3×3×3 k-mesh): 5.0 min (62 atoms, 4 steps) and 9.1 min (63 atoms, 8 steps) on 16 vCPUs (Intel Xeon).", "r²SCAN single point, 3 runs (62 atoms): from 2.7 min (3×3×3 k-mesh, spin-polarised) to 14 min (150 k-points) on 16 vCPUs (Intel Xeon), summing to 20 min.", "Together these used 30 vCPU-hours.", "Its runs, timed or not, include those on the perfect crystal, but not any shared ones behind its element's energy.", "Besides those, the learned potential PET-OMat, relaxations with an atom of another element moved into the empty site: 7 min on 16 vCPUs (AMD EPYC), for 64 vacancies at once."]}}